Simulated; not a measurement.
{"series": "abstraction by a radical, as the crystal changes (reaction: H(g) + H* → H₂(g); face: (0001); cover of the other sites: H)", "what_changes": "the crystal", "about": "These values are gathered from the members' own records, and the series may have further members that aren't given here. A pair of members is compared in the methods that have both. The methods disagree on it if two put it in opposite orders, each by more than any stated margin, and it's otherwise too close to tell if one is within that margin. Signs are counted likewise. A percentage is null where the mean size is within the margin. Agreement between methods doesn't show that they're right.", "quantities": [{"quantity": "the largest rise on the whole way from the reactants to the products, any desorption included, in eV", "methods_and_checks": [{"for": ["4H-SiC, at a surface Si atom"], "about": "Plane-wave PAW DFT on slabs in the DFT code, with no zero-point terms. A learned potential proposed the structures, r²SCAN+rVV10 converged them, and any other method is a single point on those. This sort of step missed our check against measurements. Against 3 measured activation energies for an H atom to take hydrogen from silicon or diamond, with zero-point terms added and the lowest of our mechanisms for each, r²SCAN+rVV10 was off by 0.15 eV on average (131% of their mean size), and too low in each. Most of that error is diamond's, as silicon has almost no barrier. RPBE has no dispersion term, so can put a state that dispersion binds, as it does a large adsorbed molecule, far too high. The methods' agreement is therefore also counted without it. A value “on a cluster” is a hybrid's on the slab, corrected to the named method on a cluster that is cut from it, and so isn't independent of that hybrid's."}, {"for": ["AlN, at a surface Al atom, with one top atom in four uncovered", "GaN, at a surface Ga atom, with one top atom in four uncovered", "InN, at a surface In atom, with one top atom in four uncovered"], "about": "Plane-wave PAW DFT on slabs in the DFT code, with no zero-point terms. A learned potential proposed the structures, r²SCAN+rVV10 converged them, and any other method is a single point on those. This sort of step missed our check against measurements. Against 3 measured activation energies for an H atom to take hydrogen from silicon or diamond, with zero-point terms added and the lowest of our mechanisms for each, r²SCAN+rVV10 was off by 0.15 eV on average (131% of their mean size), and too low in each. Most of that error is diamond's, as silicon has almost no barrier. RPBE has no dispersion term, so can put a state that dispersion binds, as it does a large adsorbed molecule, far too high. The methods' agreement is therefore also counted without it."}], "members": [{"member": "4H-SiC, at a surface Si atom", "note": "No saddle was found.", "r²SCAN+rVV10": 0.03, "CCSD(T) on a cluster": 0.05, "HSE06-D3(BJ)": 0.05, "rev-vdW-DF2": 0.04, "RPBE": 0.07, "ωB97M-V": 0.06}, {"member": "AlN, at a surface Al atom, with one top atom in four uncovered", "note": "No saddle was found.", "r²SCAN+rVV10": 0.44, "HSE06-D3(BJ)": 0.46, "rev-vdW-DF2": 0.34, "RPBE": 0.14, "ωB97M-V": 0.43}, {"member": "GaN, at a surface Ga atom, with one top atom in four uncovered", "note": "No saddle was found.", "r²SCAN+rVV10": 0.24, "HSE06-D3(BJ)": 0.25, "rev-vdW-DF2": 0.17, "RPBE": 0.0, "ωB97M-V": 0.26}, {"member": "InN, at a surface In atom, with one top atom in four uncovered", "note": "No saddle was found. Its own record lists a doubt. One of its states has partly filled levels, and so no true spin state.", "r²SCAN+rVV10": 0.16, "HSE06-D3(BJ)": 0.18, "rev-vdW-DF2": 0.11, "RPBE": 0.0}], "agreement": {"margin": 0.03, "all methods but CCSD(T) on a cluster and RPBE": {"on_each_member's_sign": {"agree": 3, "disagree": 0, "too_close_to_tell": 1}, "on_each_pair's_order": {"agree": 6, "disagree": 0}}, "all methods": {"on_each_member's_sign": {"agree": 1, "disagree": 0, "too_close_to_tell": 3}, "on_each_pair's_order": {"agree": 3, "disagree": 2, "too_close_to_tell": 1}}, "HSE06-D3(BJ) against r²SCAN+rVV10": {"on_each_member's_sign": {"agree": 3, "disagree": 0, "too_close_to_tell": 1}, "on_each_pair's_order": {"agree": 6, "disagree": 0}, "mean_difference": 0.0175, "mean_absolute_difference_as_percent_of_the_mean_size": 8.0, "mean_absolute_difference_in_changes_between_members_as_percent_of_their_mean_size": 2.3}, "rev-vdW-DF2 against r²SCAN+rVV10": {"on_each_member's_sign": {"agree": 3, "disagree": 0, "too_close_to_tell": 1}, "on_each_pair's_order": {"agree": 6, "disagree": 0}, "mean_difference": -0.0525, "mean_absolute_difference_as_percent_of_the_mean_size": 26.4, "mean_absolute_difference_in_changes_between_members_as_percent_of_their_mean_size": 26.7}, "ωB97M-V against r²SCAN+rVV10": {"on_each_member's_sign": {"agree": 2, "disagree": 0, "too_close_to_tell": 1}, "on_each_pair's_order": {"agree": 3, "disagree": 0}, "mean_difference": 0.0133, "mean_absolute_difference_as_percent_of_the_mean_size": 8.5, "mean_absolute_difference_in_changes_between_members_as_percent_of_their_mean_size": 9.8}, "RPBE against r²SCAN+rVV10": {"on_each_member's_sign": {"agree": 1, "disagree": 0, "too_close_to_tell": 3}, "on_each_pair's_order": {"agree": 3, "disagree": 2, "too_close_to_tell": 1}, "mean_difference": -0.165, "mean_absolute_difference_as_percent_of_the_mean_size": 85.1, "mean_absolute_difference_in_changes_between_members_as_percent_of_their_mean_size": 84.0}}}, {"quantity": "the reaction energy, in eV", "methods_and_checks": [{"for": ["4H-SiC, at a surface Si atom"], "about": "Plane-wave PAW DFT on slabs in the DFT code, with no zero-point terms. A learned potential proposed the structures, r²SCAN+rVV10 converged them, and any other method is a single point on those. This sort of step missed our check against measurements. Against 3 measured activation energies for an H atom to take hydrogen from silicon or diamond, with zero-point terms added and the lowest of our mechanisms for each, r²SCAN+rVV10 was off by 0.15 eV on average (131% of their mean size), and too low in each. Most of that error is diamond's, as silicon has almost no barrier. RPBE has no dispersion term, so can put a state that dispersion binds, as it does a large adsorbed molecule, far too high. The methods' agreement is therefore also counted without it. A value “on a cluster” is a hybrid's on the slab, corrected to the named method on a cluster that is cut from it, and so isn't independent of that hybrid's."}, {"for": ["AlN, at a surface Al atom, with one top atom in four uncovered", "GaN, at a surface Ga atom, with one top atom in four uncovered", "InN, at a surface In atom, with one top atom in four uncovered"], "about": "Plane-wave PAW DFT on slabs in the DFT code, with no zero-point terms. A learned potential proposed the structures, r²SCAN+rVV10 converged them, and any other method is a single point on those. This sort of step missed our check against measurements. Against 3 measured activation energies for an H atom to take hydrogen from silicon or diamond, with zero-point terms added and the lowest of our mechanisms for each, r²SCAN+rVV10 was off by 0.15 eV on average (131% of their mean size), and too low in each. Most of that error is diamond's, as silicon has almost no barrier. RPBE has no dispersion term, so can put a state that dispersion binds, as it does a large adsorbed molecule, far too high. The methods' agreement is therefore also counted without it."}], "members": [{"member": "4H-SiC, at a surface Si atom", "r²SCAN+rVV10": -0.75, "CCSD(T) on a cluster": -0.61, "HSE06-D3(BJ)": -0.58, "rev-vdW-DF2": -0.87, "RPBE": -0.87, "ωB97M-V": -0.53}, {"member": "AlN, at a surface Al atom, with one top atom in four uncovered", "r²SCAN+rVV10": -0.95, "HSE06-D3(BJ)": -0.79, "rev-vdW-DF2": -1.08, "RPBE": -1.07, "ωB97M-V": -0.68}, {"member": "GaN, at a surface Ga atom, with one top atom in four uncovered", "r²SCAN+rVV10": -1.1, "HSE06-D3(BJ)": -0.95, "rev-vdW-DF2": -1.27, "RPBE": -1.25, "ωB97M-V": -0.97}, {"member": "InN, at a surface In atom, with one top atom in four uncovered", "note": "Its own record lists a doubt. One of its states has partly filled levels, and so no true spin state.", "r²SCAN+rVV10": -2.14, "HSE06-D3(BJ)": -2.01, "rev-vdW-DF2": -2.36, "RPBE": -2.25}], "agreement": {"margin": 0.03, "all methods but CCSD(T) on a cluster and RPBE": {"on_each_member's_sign": {"agree": 4, "disagree": 0}, "on_each_pair's_order": {"agree": 6, "disagree": 0}}, "all methods": {"on_each_member's_sign": {"agree": 4, "disagree": 0}, "on_each_pair's_order": {"agree": 6, "disagree": 0}}, "HSE06-D3(BJ) against r²SCAN+rVV10": {"on_each_member's_sign": {"agree": 4, "disagree": 0}, "on_each_pair's_order": {"agree": 6, "disagree": 0}, "mean_difference": 0.153, "mean_absolute_difference_as_percent_of_the_mean_size": 12.3, "mean_absolute_difference_in_changes_between_members_as_percent_of_their_mean_size": 3.0}, "rev-vdW-DF2 against r²SCAN+rVV10": {"on_each_member's_sign": {"agree": 4, "disagree": 0}, "on_each_pair's_order": {"agree": 6, "disagree": 0}, "mean_difference": -0.16, "mean_absolute_difference_as_percent_of_the_mean_size": 13.0, "mean_absolute_difference_in_changes_between_members_as_percent_of_their_mean_size": 7.9}, "ωB97M-V against r²SCAN+rVV10": {"on_each_member's_sign": {"agree": 3, "disagree": 0}, "on_each_pair's_order": {"agree": 3, "disagree": 0}, "mean_difference": 0.207, "mean_absolute_difference_as_percent_of_the_mean_size": 22.1, "mean_absolute_difference_in_changes_between_members_as_percent_of_their_mean_size": 40.0}, "RPBE against r²SCAN+rVV10": {"on_each_member's_sign": {"agree": 4, "disagree": 0}, "on_each_pair's_order": {"agree": 6, "disagree": 0}, "mean_difference": -0.125, "mean_absolute_difference_as_percent_of_the_mean_size": 10.1, "mean_absolute_difference_in_changes_between_members_as_percent_of_their_mean_size": 2.8}}}]}